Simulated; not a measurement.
{"formula": "AgBiS2", "space_group": "I4_1/amd", "property": "orbital make-up of the electronic states", "method": {"name": "r²SCAN, with Löwdin's projections of the states", "program": "our DFT code", "known_error": "In our tests on 61 crystals, our DFT code and VASP agreed within 0.05 eV on a centre and 1 point on a share nine times in ten, but another choice of orbitals often changes a share by 10 to 60% of itself, and typically moves a centre by 0.1 eV, or by 0.3 for an early metal's d and 0.7 for a metal's p."}, "notes": ["Our DFT code projects the states on free atoms' orbitals, made orthogonal by Löwdin's method, and our own script averages over energy, so counts and shares are approximate.", "A shell's centre is the mean energy of the middle 80% of its filled states, over all its element's atoms, and its marks are the means around their 10% and 90% points. Its count includes its share of the bonds, so a formally empty shell has one too.", "Energies are from the valence-band top, and states are counted down to −12 eV, or −17 for Bi 6s, Bi 6p and S 3p. A shell may have gaps between its marks, so its centre is a mean and needn't be a level. Weight in a distant band can pull a mark far out, and the centre too.", "The shares of the highest filled and the lowest empty state are means over any states that are degenerate with them. Those within 0.3 eV can differ, since a flatter band nearby can outweigh that state.", "The rest of the states lies in shells that aren't named, such as most elements' outer s, or in no orbital, as between the atoms. Most metals' empty p shells aren't projected on, so their neighbours' counts and shares take in part of that weight.", "These states are calculated without spin–orbit coupling, which would split Bi 6p, and could mix or swap the make-up of the band edges.", "The remaining notes are on the crystal's structure and ground state.", "r²SCAN puts Cu's and Ag's filled d levels too high, so such a compound's gap is typically 0.6 to 1.1 eV too narrow, and can close.", "With spin–orbit coupling a gap in r²SCAN is usually too narrow, so it needn't be nearer the real one than the gap without."], "caution": "The crystal's structure or ground state is in some doubt; see the notes after the results.", "structure": {"origin_choice": 2, "cell": {"a": 5.587, "c": 11.523}, "sites": [["Ag", "4a", 0, 0.75, 0.125], ["Bi", "4b", 0, 0.25, 0.375], ["S", "8e", 0, 0.25, 0.1296]], "relaxed_in": "r²SCAN", "starting_structure": "a calculated one from the Alexandria database"}, "values": {"filled_shells": {"Ag 4d": {"electrons_per_atom": 9.9, "centre_eV": -3.32, "lower_mark_eV": -4.5, "upper_mark_eV": -1.9}, "Bi 6s": {"electrons_per_atom": 1.9, "centre_eV": -10.89, "lower_mark_eV": -14.5, "upper_mark_eV": -3.9}, "Bi 6p": {"electrons_per_atom": 2.2, "centre_eV": null, "lower_mark_eV": null, "upper_mark_eV": -2.0}, "S 3p": {"electrons_per_atom": 4.8, "centre_eV": -3.27, "lower_mark_eV": -5.7, "upper_mark_eV": -1.1}}, "shares_within_0.3_eV_of_the_valence_band_top_percent": {"S 3p": 60, "Ag 4d": 27, "Bi 6p": 8, "Bi 6s": 2, "the rest": 3}, "shares_within_0.3_eV_of_the_conduction_band_bottom_percent": {"Bi 6p": 73, "S 3p": 10, "Ag 4d": 2, "the rest": 15}, "shares_of_the_highest_filled_state_percent": {"S 3p": 64, "Ag 4d": 28, "Bi 6p": 4, "Bi 6s": 2, "the rest": 2}, "shares_of_the_lowest_empty_state_percent": {"Bi 6p": 79, "S 3p": 3, "Ag 4d": 1, "the rest": 18}}, "ground_state": {"method": "r²SCAN", "program": "our DFT code", "energy_above_hull_meV_per_atom": 41, "magnetic_order": "none"}, "notes_on_the_results": {"notes": ["Part of Bi 6p lies far down, among the s bands, which pull its lower mark down to −13.3 eV, and can pull its centre too, which comes out at −5.36 eV, so neither is given as a value.", "The remaining notes are on the crystal's structure and ground state.", "The crystal lies 41 meV per atom above another structure of this formula, one from our own calculations in space group P3_121.", "Another structure of this formula, one from the Materials Project in space group R-3m, lies 32 meV per atom below the crystal.", "Spin–orbit coupling takes the ground state's density of states at the Fermi level from 0.00 to 0.03 per eV per atom."]}, "run_times": {"this_property": ["Our DFT code, r²SCAN single point with density of states (8 atoms, 6×6×6 k-mesh, 11×11×11 k-mesh for the density of states): 17 s on 16 vCPUs (Intel Xeon)."]}}